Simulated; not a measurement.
{"formula": "NbNiRhIr", "space_group": "Pmmm", "property": "relaxed structure and formation energy", "method": {"name": "r²SCAN", "program": "dft", "known_error": "On magnetic metals in our tests, it missed measured formation enthalpies by 0.08 eV per atom and volumes by 2% on average. Its competing phases and elements may have used any of our builds. Put on one zero, their energies agreed within 0.13 meV per atom in nine of ten, but about one magnetic run in fifty ended in another state."}, "notes": ["A learned potential took the relaxation's first steps, and DFT finished it. No distortion of lower symmetry was looked for, except any that an order of spins or orbitals brings, so the crystal may be unstable against one.", "The values with spin–orbit coupling rest on a further run, with no atom moved and the spins started along c. All the others leave it out.", "The hull is built from a list of measured and predicted phases of these elements, in the same method. Most of those were relaxed by a learned potential and then loosely by DFT, which in a few left the potential's cell as it was.", "In our tests the cohesive energies of 22 transition metals missed by 0.4 eV per atom on average, and a compound carries its elements' errors in proportion.", "The states at the Fermi level are averaged over about 0.1 eV.", "The formation energy is relative to bcc Nb, ferromagnetic fcc Ni, fcc Rh and fcc Ir.", "Our list of phases has no other structure of this formula, so none was compared.", "r²SCAN can give a metal moments that are too large, or that the real one lacks, and can choose the wrong order."], "values": {"formation_energy_eV_per_atom": -0.499, "energy_above_hull_meV_per_atom": 27, "cohesive_energy_eV_per_atom": 6.41, "band_gap_eV": 0.0, "states_at_fermi_level_per_eV_per_atom": 0.38, "unenhanced_sommerfeld_coefficient_mJ_per_K2_per_mol_of_atoms": 0.9, "density_g_per_cm3": 13.33, "volume_Å3_per_atom": 13.91, "magnetic_order": "ferromagnetic", "kind_of_order_is_decided_in_this_method": true, "net_moment_μB_per_formula_unit": 0.68, "formation_energy_with_spin_orbit_eV_per_atom": -0.497, "band_gap_with_spin_orbit_eV": 0.0, "states_at_fermi_level_with_spin_orbit_per_eV_per_atom": 0.39, "dimensions_of_bonding": 3, "is_polar": false, "nearest_neighbours_Å": {"Nb–Ir": 2.68, "Ni–Rh": 2.68}, "neighbours": {"Nb": "4 Ir at 2.68 Å, 4 Rh at 2.68 Å and 4 Ni at 2.74 Å [cuboctahedron]", "Ni": "4 Rh at 2.68 Å, 4 Ir at 2.68 Å and 4 Nb at 2.74 Å [cuboctahedron]", "Rh": "4 Ni at 2.68 Å, 4 Nb at 2.68 Å and 4 Ir at 2.74 Å [cuboctahedron]", "Ir": "4 Nb at 2.68 Å, 4 Ni at 2.68 Å and 4 Rh at 2.74 Å [cuboctahedron]"}, "shortest_distances_of_other_pairs_Å": {"Nb–Nb": 3.7, "Ni–Ni": 3.7, "Rh–Rh": 3.7, "Ir–Ir": 3.7}, "lowest_mixture_of_other_formulas": [{"formula": "NbNi2Ir", "space_group": "Cmcm", "share_of_atoms": 0.5, "formation_energy_eV_per_atom": -0.436, "structure_is_from": "OQMD"}, {"formula": "NbRh3", "space_group": "P6_3/mmc", "share_of_atoms": 0.333, "formation_energy_eV_per_atom": -0.582, "structure_is_from": "the Materials Project"}, {"formula": "NbIr3", "space_group": "P6_3/mmc", "share_of_atoms": 0.167, "formation_energy_eV_per_atom": -0.687, "structure_is_by_analogy": true}], "energy_above_that_mixture_meV_per_atom": 27}, "structure": {"cell": {"a": 3.7, "b": 3.881, "c": 3.876}, "sites": [["Nb", "1a", 0, 0, 0], ["Ni", "1g", 0, 0.5, 0.5], ["Rh", "1f", 0.5, 0.5, 0], ["Ir", "1d", 0.5, 0, 0.5]], "relaxed_in": "r²SCAN", "before_relaxation": {"source": "a calculated one from the Alexandria database", "space_group": "Pmmm", "cell": {"a": 3.751, "b": 3.902, "c": 3.912}, "sites": [["Nb", "1a", 0, 0, 0], ["Ni", "1g", 0, 0.5, 0.5], ["Rh", "1f", 0.5, 0.5, 0], ["Ir", "1d", 0.5, 0, 0.5]]}}, "notes_on_the_results": {"notes": ["The NbIr₃ in the mixture lies 9 meV per atom below a measured form, which is in space group Pm-3m (COD 1538111)."]}, "run_times": {"relaxation_and_ground_state": ["The learned potential PET-OMat, first guess at the structure, which DFT may not use (4 atoms): 7 s on 4 vCPUs (Intel Xeon).", "r²SCAN single point, 11 runs: from 7 s (4 atoms, 150 k-points, spin-polarised) to 38 s (8 atoms, 294 k-points, spin-polarised, light settings) on 4 vCPUs (AMD EPYC), summing to 2.4 min.", "r²SCAN single point (8 atoms, 7×7×7 k-mesh, spin-polarised, light settings): 11 s on 16 vCPUs (AMD EPYC).", "r²SCAN relaxation, 4 runs (spin-polarised): from 10 s (4 atoms, 640 k-points, 5 steps) to 29 s (4 atoms, 4,050 k-points, 4 steps) on 16 vCPUs (AMD EPYC), summing to 80 s.", "r²SCAN single point, 6 runs (8 atoms, spin-polarised, light settings): from 61 s (320 k-points) to 1.8 min (294 k-points) on 4 vCPUs (AMD EPYC), summing to 7.5 min.", "r²SCAN single point (8 atoms, 2,025 k-points, spin-polarised): 53 s on 16 vCPUs (AMD EPYC).", "r²SCAN single point with band energies (4 atoms, 4,050 k-points, bands at 559 k-points, spin-polarised): 17 s on 16 vCPUs (AMD EPYC).", "r²SCAN single point with density of states (4 atoms, 2,662 k-points, spin-polarised): 13 s on 16 vCPUs (AMD EPYC).", "r²SCAN+SOC single point with density of states (4 atoms, 2,662 k-points): 45 s on 16 vCPUs (AMD EPYC).", "Together these used 98 vCPU-minutes."]}}